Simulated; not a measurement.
{"formula": "Ti2Co2Sn", "space_group": "R-3m", "property": "Bader charges", "method": {"name": "r²SCAN, with Bader's analysis of the density", "program": "our DFT code", "known_error": "In our tests on over 100 crystals, our DFT code's and VASP's mean charges of an element differed by 0.01 e in the median, and by about 0.3 e at most, in perchlorates, where our DFT code's match a calculation with all the electrons."}, "notes": ["A Bader charge is not an oxidation state: in a salt it's usually smaller, and in an alloy it also counts how the atoms share the space.", "Our own script averages the atoms' charges, and gives any maximum of the density on a bond between two like atoms of a non-metal or metalloid to those atoms.", "Electrons between the atoms, as in an electride, count as an atom's unless the density has a maximum there.", "The values leave out spin–orbit coupling.", "The remaining notes are on the crystal's structure and ground state.", "r²SCAN puts the magnetic metals Cr, Fe and Co too low in energy beside many of their compounds, so one that has been made can seem unstable, most of all where that element is among its competing phases.", "r²SCAN can give a metal moments that are too large, or that the real one lacks, and can choose the wrong order."], "structure": {"cell": {"a": 4.293, "c": 13.65}, "sites": [["Ti", "6c", 0, 0, 0.2127], ["Co", "6c", 0, 0, 0.4072], ["Sn", "3a", 0, 0, 0]], "relaxed_in": "r²SCAN", "starting_structure": "a calculated one from the Alexandria database"}, "values": {"mean_charges_e": {"Ti": 1.1, "Co": -0.83, "Sn": -0.54}, "mean_basin_volumes_Å3": {"Ti": 11.0, "Co": 15.3, "Sn": 20.1}}, "ground_state": {"method": "r²SCAN", "program": "our DFT code", "energy_above_hull_meV_per_atom": 91, "magnetic_order": "ferrimagnetic"}, "run_times": {"this_property": ["Our DFT code, r²SCAN single point with Bader charges (5 atoms, 1,600 k-points, spin-polarised): 34 s on 4 vCPUs (AMD EPYC)."]}}